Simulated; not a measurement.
{"formula": "Tl2UTe3", "space_group": "C2/m", "property": "electric field gradients and quadrupole couplings", "method": {"name": "r²SCAN+rVV10", "program": "dft", "known_error": "In our tests on 74 crystals, none a known magnet or with a U, 83 quadrupole couplings lay typically 10% from the measured ones, but small ones can be far off, and in four salts with nearly degenerate d orbitals Fe's Mössbauer splittings were mostly 1.6 to 3 times too large."}, "notes": ["The gradients are for atoms at rest. Vzz is the tensor's principal value of largest size. A site's number counts its element's sites in the structure's order.", "Spin–orbit coupling is left out, which can move the gradients at and beside Tl, U and Te. In our tests it moved some heavy elements' by next to nothing, and Bi's in Bi₂Se₃ by over half.", "We haven't compared a gradient at Tl1, Tl2 and Tl3 with measurement, so the known error doesn't cover it.", "The gradients are those of the magnetic state, whose order, uneven filling of the orbitals or slight distortion can give a site a gradient or an asymmetry that the structure's symmetry forbids. Where it makes a site's atoms differ, the largest is given.", "The remaining notes are on the crystal's structure and ground state.", "A partly filled 5f shell has several states in r²SCAN, and a calculation can end in one that is up to 0.1 eV per atom above the lowest, with another gap and another ranking of the magnetic orders. In our tests, r²SCAN's volumes for metals with moments on uranium ran from 4% too small to 7% too large.", "DFT can miss strong correlation in the 5f bands of uranium, so the real states at the Fermi level may be quite different.", "The ground state's band edges weren't searched for again with spin–orbit coupling, so its gap with that may be too wide. The ground state's two gaps alone don't show whether spin–orbit coupling has inverted the bands.", "r²SCAN+rVV10 can give a metal moments that are too large, or that the real one lacks, and can choose the wrong order."], "caution": "Some of these results are doubtful; see the notes after them.", "structure": {"cell": {"a": 7.949, "b": 13.481, "c": 8.364, "beta": 107.54}, "sites": [["Tl", "2a", 0, 0, 0], ["Tl", "2d", 0, 0.5, 0.5], ["Tl", "4g", 0, 0.3474, 0], ["U", "4h", 0, 0.1697, 0.5], ["Te", "4i", 0.2075, 0, 0.7107], ["Te", "8j", 0.2404, 0.182, 0.2719]], "relaxed_in": "r²SCAN+rVV10", "starting_structure": "a calculated one from the Alexandria database"}, "values": {"sites": {"Tl1": {"Vzz_1e21_V_per_m2": -14.5, "asymmetry": 0.01}, "Tl2": {"Vzz_1e21_V_per_m2": -4.35, "asymmetry": 0.36}, "Tl3": {"Vzz_1e21_V_per_m2": 8.51, "asymmetry": 0.3}, "U": {"Vzz_1e21_V_per_m2": null}, "Te1": {"Vzz_1e21_V_per_m2": 5.32, "asymmetry": 0.32, "Vzz_axis": "towards a neighbouring Tl"}, "Te2": {"Vzz_1e21_V_per_m2": 5.13, "asymmetry": 0.51, "Vzz_axis": "towards a neighbouring Tl"}}}, "ground_state": {"method": "r²SCAN+rVV10", "program": "dft", "energy_above_hull_meV_per_atom": 0, "magnetic_order": "antiferromagnetic", "kind_of_order_is_decided_in_this_method": false}, "notes_on_the_results": {"notes": ["In 10²¹ V/m², Vzz comes out as −7.98 (asymmetry 0.37) at U. That isn't given as a value, since the f shell may be partly filled, and this calculation can't be relied on for which of its orbitals are filled.", "By Löwdin's projections, Te1's p orbital along the axis of Vzz holds 1.42 electrons, and the two across it 1.44 each on average; Te2's p orbital along the axis of Vzz holds 1.43 electrons, and the two across it 1.45 each on average. These counts move charge from anions to cations, so they compare only between sites with like neighbours, and to about 0.03 electron. In our tests an imbalance of under 0.2 electron followed the gradient poorly.", "At Tl1, Tl2 and Tl3, a coarser mesh of k-points may change the gradient by up to a quarter, or by 0.04 × 10²¹ V/m² where it is small.", "The remaining notes are on the crystal's structure and ground state.", "The ground state's moments on uranium are the spins alone, without the orbital moments that spin–orbit coupling brings. The real moments on uranium, and their order, may be quite different, and in many such metals they vanish.", "The magnetic order is undecided, since the lowest states are too close to rank with confidence.", "The ground state's bands, in r²SCAN+rVV10, touch or overlap only slightly, and that functional can close a real gap."]}, "run_times": {"this_property": ["r²SCAN+rVV10 single point with electric field gradients, 2 runs (24 atoms, spin-polarised): 4.7 min (147 k-points) and 11 min (256 k-points) on 16 vCPUs (AMD EPYC).", "r²SCAN+rVV10 single point (24 atoms, 120 k-points, spin-polarised): 5.0 min on 16 vCPUs (AMD EPYC).", "Together these used 5.6 vCPU-hours."]}}